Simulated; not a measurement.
{"formula": "Cu2MoO5", "space_group": "C2/m", "property": "infrared spectrum", "method": {"name": "r²SCAN, from the harmonic vibrations at Γ and the Born charges, with those charges from Berry phases, and with the electronic permittivity in HSE06", "program": "dft", "known_error": "In our tests of r²SCAN on 200 measured infrared and Raman lines of 41 crystals, half of the frequencies were within 1.6% and nine in ten within 7%, soft ones worst, but no intensity was compared with a measurement; none of those tests was on a magnet."}, "notes": ["In our tests HSE06's electronic permittivity was 5% below the measured one in MnO, and 7 to 25% below PBEsol+U's in four oxides.", "By symmetry, the optical modes are 13Ag + 8Bg, seen in Raman spectra alone; and 10Au + 14Bu, seen in infrared spectra alone.", "The magnetic order has less symmetry than the atoms, and the modes are averaged over its domains, so any splitting that it causes is left out.", "The lines are at their harmonic, transverse frequencies. Stability away from Γ wasn't calculated. Intensities are areas, averaged over directions and for a mole of the formula as it's written. A relative one has the largest as 100, and is null where symmetry forbids the line. Brackets give the direction of the field that is absorbed. Only the main shares of the kinetic energy are given. A line with no motion named may still stretch bonds.", "The remaining notes are on the crystal's structure and ground state.", "r²SCAN can choose the wrong magnetic order, or give one to a crystal that really has none."], "caution": "Some of these results are doubtful; see the notes after them.", "values": {"infrared_active_lines": 24, "strongest_line_cm-1": 878, "its_intensity_km_per_mol": 1197, "total_intensity_km_per_mol": 5346, "highest_polar_longitudinal_frequency_cm-1": 1002, "lines": [{"frequency_cm-1": 64, "symmetry": "Bg", "relative_intensity": null, "raman_active": true, "kinetic_energy": "O 54%, Mo 46%"}, {"frequency_cm-1": 71, "symmetry": "Au (∥ b)", "relative_intensity": 2, "raman_active": false, "kinetic_energy": "O 62%, Cu 23%"}, {"frequency_cm-1": 89, "symmetry": "Ag", "relative_intensity": null, "raman_active": true, "kinetic_energy": "Mo 61%, O 34%"}, {"frequency_cm-1": 94, "symmetry": "Bu (⊥ b)", "relative_intensity": 1, "raman_active": false, "kinetic_energy": "O 56%, Cu 33%"}, {"frequency_cm-1": 100, "symmetry": "Au (∥ b)", "relative_intensity": 0, "raman_active": false, "kinetic_energy": "Cu 93%"}, {"frequency_cm-1": 110, "symmetry": "Bg", "relative_intensity": null, "raman_active": true, "kinetic_energy": "Cu 93%"}, {"frequency_cm-1": 114, "symmetry": "Ag", "relative_intensity": null, "raman_active": true, "kinetic_energy": "O 66%, Mo 30%"}, {"frequency_cm-1": 120, "symmetry": "Bu (⊥ b)", "relative_intensity": 5, "raman_active": false, "kinetic_energy": "Cu 45%, O 28%, Mo 27%"}, {"frequency_cm-1": 142, "symmetry": "Au (∥ b)", "relative_intensity": 5, "raman_active": false, "kinetic_energy": "Cu 79%, O 19%"}, {"frequency_cm-1": 150, "symmetry": "Bu (⊥ b)", "relative_intensity": 0, "raman_active": false, "kinetic_energy": "Cu 78%, O 22%"}, {"frequency_cm-1": 150, "symmetry": "Ag", "relative_intensity": null, "raman_active": true, "kinetic_energy": "Cu 67%, Mo 17%, O 16%"}, {"frequency_cm-1": 162, "symmetry": "Au (∥ b)", "relative_intensity": 0, "raman_active": false, "kinetic_energy": "O 53%, Cu 46%"}, {"frequency_cm-1": 177, "symmetry": "Bg", "relative_intensity": null, "raman_active": true, "kinetic_energy": "O 100%"}, {"frequency_cm-1": 207, "symmetry": "Bg", "relative_intensity": null, "raman_active": true, "kinetic_energy": "O 76%, Mo 20%"}, {"frequency_cm-1": 208, "symmetry": "Au (∥ b)", "relative_intensity": 11, "raman_active": false, "kinetic_energy": "Cu 54%, O 44%"}, {"frequency_cm-1": 214, "symmetry": "Ag", "relative_intensity": null, "raman_active": true, "kinetic_energy": "Cu 46%, O 38%, Mo 16%"}, {"frequency_cm-1": 221, "symmetry": "Bu (⊥ b)", "relative_intensity": 2, "raman_active": false, "kinetic_energy": "Cu 88%"}, {"frequency_cm-1": 242, "symmetry": "Au (∥ b)", "relative_intensity": 0, "raman_active": false, "kinetic_energy": "O 62%, Cu 22%, Mo 16%"}, {"frequency_cm-1": 260, "symmetry": "Bu (⊥ b)", "relative_intensity": 2, "raman_active": false, "kinetic_energy": "Cu 54%, Mo 26%, O 20%"}, {"frequency_cm-1": 262, "symmetry": "Ag", "relative_intensity": null, "raman_active": true, "kinetic_energy": "Cu 45%, O 41%"}, {"frequency_cm-1": 288, "symmetry": "Bu (⊥ b)", "relative_intensity": 2, "raman_active": false, "kinetic_energy": "O 88%"}, {"frequency_cm-1": 300, "symmetry": "Bu (⊥ b)", "relative_intensity": 0, "raman_active": false, "kinetic_energy": "Cu 68%, Mo 16%, O 16%"}, {"frequency_cm-1": 315, "symmetry": "Ag", "relative_intensity": null, "raman_active": true, "kinetic_energy": "O 91%"}, {"frequency_cm-1": 320, "symmetry": "Bg", "relative_intensity": null, "raman_active": true, "kinetic_energy": "O 99%"}, {"frequency_cm-1": 338, "symmetry": "Au (∥ b)", "relative_intensity": 12, "raman_active": false, "kinetic_energy": "O 90%"}, {"frequency_cm-1": 341, "symmetry": "Bu (⊥ b)", "relative_intensity": 7, "raman_active": false, "kinetic_energy": "O 88%"}, {"frequency_cm-1": 348, "symmetry": "Ag", "relative_intensity": null, "raman_active": true, "kinetic_energy": "O 86%"}, {"frequency_cm-1": 352, "symmetry": "Bg", "relative_intensity": null, "raman_active": true, "kinetic_energy": "O 91%"}, {"frequency_cm-1": 371, "symmetry": "Ag", "relative_intensity": null, "raman_active": true, "kinetic_energy": "O 84%"}, {"frequency_cm-1": 387, "symmetry": "Au (∥ b)", "relative_intensity": 0, "raman_active": false, "kinetic_energy": "O 72%, Cu 22%"}, {"frequency_cm-1": 411, "symmetry": "Bu (⊥ b)", "relative_intensity": 14, "raman_active": false, "kinetic_energy": "O 81%, Cu 17%"}, {"frequency_cm-1": 452, "symmetry": "Bg", "relative_intensity": null, "raman_active": true, "kinetic_energy": "O 96%"}, {"frequency_cm-1": 457, "symmetry": "Ag", "relative_intensity": null, "raman_active": true, "kinetic_energy": "O 91%"}, {"frequency_cm-1": 475, "symmetry": "Bu (⊥ b)", "relative_intensity": 25, "raman_active": false, "kinetic_energy": "O 87%"}, {"frequency_cm-1": 504, "symmetry": "Au (∥ b)", "relative_intensity": 37, "raman_active": false, "kinetic_energy": "O 86%"}, {"frequency_cm-1": 524, "symmetry": "Bu (⊥ b)", "relative_intensity": 20, "raman_active": false, "kinetic_energy": "O 87%"}, {"frequency_cm-1": 536, "symmetry": "Ag", "relative_intensity": null, "raman_active": true, "kinetic_energy": "O 94%"}, {"frequency_cm-1": 759, "symmetry": "Au (∥ b)", "relative_intensity": 96, "raman_active": false, "kinetic_energy": "O 80%, Mo 20%", "motion": "stretches Mo–O"}, {"frequency_cm-1": 760, "symmetry": "Bg", "relative_intensity": null, "raman_active": true, "kinetic_energy": "O 79%, Mo 20%", "motion": "stretches Mo–O"}, {"frequency_cm-1": 784, "symmetry": "Ag", "relative_intensity": null, "raman_active": true, "kinetic_energy": "O 82%, Mo 18%", "motion": "stretches Mo–O"}, {"frequency_cm-1": 801, "symmetry": "Bu (⊥ b)", "relative_intensity": 63, "raman_active": false, "kinetic_energy": "O 84%, Mo 16%", "motion": "stretches Mo–O"}, {"frequency_cm-1": 878, "symmetry": "Bu (⊥ b)", "relative_intensity": 100, "raman_active": false, "kinetic_energy": "O 84%, Mo 16%", "motion": "stretches Mo–O"}, {"frequency_cm-1": 886, "symmetry": "Ag", "relative_intensity": null, "raman_active": true, "kinetic_energy": "O 81%, Mo 19%", "motion": "stretches Mo–O"}, {"frequency_cm-1": 925, "symmetry": "Ag", "relative_intensity": null, "raman_active": true, "kinetic_energy": "O 97%", "motion": "stretches Mo–O"}, {"frequency_cm-1": 933, "symmetry": "Bu (⊥ b)", "relative_intensity": 44, "raman_active": false, "kinetic_energy": "O 95%", "motion": "stretches Mo–O"}]}, "structure": {"cell": {"a": 9.503, "b": 6.498, "c": 8.078, "beta": 121.24}, "sites": [["Cu", "4e", 0.25, 0.25, 0], ["Cu", "4i", 0.0578, 0, 0.1991], ["Mo", "4i", 0.4088, 0, 0.69], ["O", "4i", 0.1549, 0, 0.0345], ["O", "4i", 0.2585, 0, 0.4408], ["O", "4i", 0.3184, 0, 0.8298], ["O", "8j", 0.036, 0.2748, 0.7525]], "relaxed_in": "r²SCAN", "starting_structure": "a calculated one from the Open Quantum Materials Database"}, "ground_state": {"method": "r²SCAN", "program": "dft", "energy_above_hull_meV_per_atom": 31, "magnetic_order": "antiferromagnetic", "kind_of_order_is_decided_in_this_method": false}, "notes_on_the_results": {"notes": ["The second strongest line, at 759 cm⁻¹, is 96% as strong as the strongest, so a small error could make them change places.", "The Born charges, as means over directions and each element's atoms, are 2.19 for Cu, 4.42 for Mo and −1.76 for O.", "The remaining notes are on the crystal's structure and ground state.", "The magnetic order is undecided, since the lowest states are too close to rank with confidence.", "The gap depends on the order: in r²SCAN and on the same k-points, another state, with a net moment of 1.0 μB per formula unit, has a gap that is 0.08 eV narrower.", "In its magnetic order, a distortion shifts atoms by up to 0.02 Å, which is averaged out in the structure that is given.", "Without a U, the gap in r²SCAN of a compound with moments on an open d shell can be several times too narrow."]}, "run_times": {"this_property": ["r²SCAN finite-difference Γ-point phonons with their ground state (32 atoms, 60 k-points, spin-polarised): 2.2 h on 16 vCPUs (AMD EPYC).", "r²SCAN single point with Berry-phase polarisation, 49 runs (32 atoms, 150 k-points, spin-polarised): 7.2 to 14 min each on 16 vCPUs, summing to 7.8 h.", "HSE06 single point (32 atoms, 24 k-points, spin-polarised): 24 min on 16 vCPUs (AMD EPYC).", "HSE06 DFPT permittivity and Born charges with their ground state (32 atoms, 24 k-points, spin-polarised): 44 min on 32 vCPUs (AMD EPYC).", "Together these used 189 vCPU-hours."]}}